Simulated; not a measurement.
{"formula": "NbMoC", "space_group": "Fdd2", "property": "orbital make-up of the electronic states", "method": {"name": "r²SCAN, with Löwdin's projections of the states", "program": "our DFT code", "known_error": "In our tests on 61 crystals, our DFT code and VASP agreed within 0.05 eV on a centre and 1 point on a share nine times in ten, but another choice of orbitals often changes a share by 10 to 60% of itself, and typically moves a centre by 0.1 eV, or by 0.3 for an early metal's d and 0.7 for a metal's p."}, "notes": ["Our DFT code projects the states on free atoms' orbitals, made orthogonal by Löwdin's method, and our own script averages over energy, so counts and shares are approximate.", "A shell's centre is the mean energy of the middle 80% of its filled states, over all its element's atoms, and its marks are the means around their 10% and 90% points. Its count includes its share of the bonds, so a formally empty shell has one too.", "Energies are from the Fermi level, and states are counted down to −17 eV. A shell may have gaps between its marks, so its centre is a mean and needn't be a level. Weight in a distant band can pull a mark far out, and the centre too.", "Densities of states are of both spins, and are converged to about 5%, except beside narrow peaks and in dips. Those at the Fermi level are averaged over about 0.1 eV, so beside a steep edge they take in its tail.", "The rest of the states lies in shells that aren't named, such as most elements' outer s, or in no orbital, as between the atoms. Most metals' empty p shells aren't projected on, so their neighbours' counts and shares take in part of that weight."], "structure": {"cell": {"a": 9.616, "b": 10.761, "c": 6.095}, "sites": [["Nb", "16b", 0.1207, 0.0793, 0], ["Mo", "16b", 0.1202, 0.0761, 0.4935], ["C", "16b", 0.001, 0.2447, 0.4966]], "relaxed_in": "r²SCAN", "starting_structure": "a calculated one from the Alexandria database"}, "values": {"filled_shells": {"Nb 4d": {"electrons_per_atom": 4.1, "centre_eV": -3.03, "lower_mark_eV": -7.5, "upper_mark_eV": -0.8}, "Mo 4d": {"electrons_per_atom": 5.0, "centre_eV": -3.1, "lower_mark_eV": -6.9, "upper_mark_eV": -0.8}, "C 2p": {"electrons_per_atom": 3.2, "centre_eV": -4.81, "lower_mark_eV": -6.3, "upper_mark_eV": -2.7}}, "states_at_the_fermi_level_per_eV_per_atom": 0.46, "mean_states_per_eV_per_atom_in_ranges_from_the_fermi_level": {"−1.5 to 0 eV": 0.53, "−0.3 to 0 eV": 0.45, "0 to 0.3 eV": 0.52, "0 to 1.5 eV": 0.59}, "shares_at_the_fermi_level_percent": {"Mo 4d": 51, "Nb 4d": 40, "C 2p": 5, "the rest": 4}, "states_at_the_fermi_level_per_eV_per_atom_of_its_element": {"Nb 4d": 0.55, "Mo 4d": 0.7, "C 2p": 0.069}}, "ground_state": {"method": "r²SCAN", "program": "our DFT code", "energy_above_hull_meV_per_atom": 84, "magnetic_order": "none"}, "notes_on_the_results": {"notes": ["Within 1.5 eV of the Fermi level the density of states, per eV and atom and averaged over about 0.1 eV, is highest (0.79) at −1.30 eV. Within 1.5 eV of the Fermi level it is lowest (0.39) at −0.90 eV."]}, "run_times": {"this_property": ["Our DFT code, r²SCAN single point with density of states (12 atoms, 8×8×8 k-mesh, 14×14×14 k-mesh for the density of states): 56 s on 16 vCPUs (AMD EPYC)."]}}